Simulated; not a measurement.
{"formula": "KCd(NO2)3", "space_group": "R3", "property": "Bader charges", "method": {"name": "r²SCAN, with Bader's analysis of the density", "program": "our DFT code", "known_error": "In our tests on over 100 crystals, our DFT code's and VASP's mean charges of an element differed by 0.01 e in the median, and by about 0.3 e at most, in perchlorates, where our DFT code's match a calculation with all the electrons."}, "notes": ["A Bader charge is not an oxidation state: in a salt it's usually smaller, and in an alloy it also counts how the atoms share the space.", "Our own script averages the atoms' charges, and gives any maximum of the density on a bond between two like atoms of a non-metal or metalloid to those atoms.", "The remaining notes are on the crystal's structure and ground state.", "The gap in r²SCAN is typically 20 to 30% too narrow, by our tests."], "caution": "The crystal's structure or ground state is in some doubt; see the notes after the results.", "structure": {"cell": {"a": 7.589, "c": 9.032}, "sites": [["K", "3a", 0, 0, 0], ["Cd", "3a", 0, 0, 0.4726], ["N", "9b", 0.1676, 0.3882, 0.317], ["O", "9b", -0.0004, 0.2331, 0.289], ["O", "9b", 0.1146, 0.7385, 0.4253]], "relaxed_in": "r²SCAN", "starting_structure": "a measured one from the Crystallography Open Database"}, "values": {"mean_charges_e": {"K": 0.92, "Cd": 1.32, "N": 0.49, "O": -0.62}, "mean_basin_volumes_Å3": {"K": 21.2, "Cd": 14.1, "N": 8.9, "O": 14.7}}, "ground_state": {"method": "r²SCAN", "program": "our DFT code", "energy_above_hull_meV_per_atom": 112, "magnetic_order": "none"}, "notes_on_the_results": {"notes": ["The remaining notes are on the crystal's structure and ground state.", "Learned potentials relaxed some other structures of this formula and put them higher, and DFT didn't calculate them, so one may still be lower."]}, "run_times": {"this_property": ["Our DFT code, r²SCAN single point with Bader charges (11 atoms, 250 k-points): 20 s on 4 vCPUs (AMD EPYC)."]}}